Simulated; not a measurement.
{"formula": "CuMn2CrO6", "space_group": "P1", "property": "lattice thermal conductivity", "of": {"temperature_K": 600}, "method": {"name": "the phonons' Boltzmann equation with three-phonon, four-phonon and isotope scattering but none by electrons or spins, and wave-like tunnelling between branches, on forces from r²SCAN+U", "program": "The DFT code, phono3py 4.13 and FourPhonon 1.3, with our own scripts for the force constants", "known_error": "In our test of r²SCAN near 300 K on 44 crystals that are bonded in three dimensions, it lay typically 13% above single crystals' measured values and 50% above polycrystals', and one in ten was off by a factor of 2. None of those was a metal or a magnet, or held hydrogen."}, "notes": ["The crystal is taken as perfectly ordered, and any mixing of its elements on one kind of site, as in a solid solution, would usually lower the conductivity, and greatly if their masses differ widely.", "The conductivity is a mean over directions, for the perfect lattice as it is at 0 K, whether or not that survives to this temperature.", "The force constants were fitted to the forces in 142 randomly displaced supercells, without the long-range forces of Born charges, which need a gap.", "The forces are those of the ferrimagnetic state that was calculated, at 0 K. Heat that the spins carry is left out, and so is their scattering of phonons. That scattering would lower the lattice's part, above all where the spins are disordered.", "The strongest bonds set the cubic forces' share, which says little of a loosely held atom.", "The carriers' medians are weighted by the heat that each mode carries, and that of the free path needn't be the product of the other two. These medians follow whichever modes still carry the heat, so more scattering can raise them.", "Branches are counted from the lowest at each wavevector.", "The phonons' mesh has 891 wavevectors, and a listed mode's share of the heat is that of all its equivalent wavevectors together. The modes nearest Γ also stand for the longer waves that the mesh misses, so their shares, and those of the lowest frequencies, depend on the mesh.", "Tunnelling between branches is in the conductivity, and is left out of the shares of the heat and of the medians.", "An element's sites are numbered in the order in which the structure lists them.", "The heat capacity and the diffusivity too are the vibrations' alone.", "The supercells' electrons are smeared by 0.2 eV, which weakens any anomaly that comes from the Fermi surface.", "Wavevectors q are in the reciprocal axes of the conventional cell.", "The remaining notes are on the crystal's structure and ground state.", "r²SCAN binds monovalent Cu in oxides too weakly against divalent Cu and the metal, by about 0.1 eV for each Cu atom in our test against measurement. So it makes Cu₂O unstable against CuO and Cu, though the real one is stable.", "r²SCAN+U can choose the wrong magnetic order, or give one to a crystal that really has none.", "With a U, an order of the d orbitals can distort a crystal far more than it really does."], "caution": "Some of these results are doubtful; see the notes after them.", "structure": {"cell": {"a": 4.878, "b": 4.991, "c": 5.24, "alpha": 63.92, "beta": 89.06, "gamma": 62.34}, "sites": [["Cu", "1a", 0, 0, 0], ["Mn", "1a", 0.2854, 0.4409, 0.8717], ["Mn", "1a", 0.7994, 0.4135, 0.3994], ["Cr", "1a", 0.4885, 0.0295, 0.4674], ["O", "1a", 0.0868, 0.2348, 0.1824], ["O", "1a", 0.1873, 0.2363, 0.674], ["O", "1a", 0.4352, 0.4881, 0.1914], ["O", "1a", 0.5585, 0.5647, 0.6537], ["O", "1a", 0.7089, 0.8753, 0.1985], ["O", "1a", 0.875, 0.9482, 0.6651]], "relaxed_in": "r²SCAN+U (U = 1.7 eV on Mn and 1 eV on Cr)", "starting_structure": "a calculated one from the Alexandria database"}, "values": {"conductivity_W_per_m_K": 5.6, "conductivity_by_axis_W_per_m_K": {"a": 6.0, "b": 5.9, "c": 6.0}, "principal_conductivities_W_per_m_K": [4.2, 6.1, 6.3], "isotopically_pure_conductivity_W_per_m_K": 5.6, "conductivity_in_100_nm_grains_W_per_m_K": 4.3, "frequency_below_which_heat_is_carried_in_100_nm_grains_cm-1": {"50%": 102, "90%": 254}, "percent_of_heat_by_the_lowest_three_branches_in_100_nm_grains": 77, "lattice_thermal_diffusivity_mm2_per_s": 1.4, "isochoric_heat_capacity_MJ_per_m3_K": 3.89, "heat_carriers": {"median_free_path_nm": 21, "median_speed_km_per_s": 3.8, "median_lifetime_ps": 4.7, "percent_of_heat_capacity_that_carries_half_the_heat": 0.67}, "frequency_below_which_heat_is_carried_cm-1": {"50%": 87, "90%": 230}, "percent_of_heat_by_frequency_cm-1": {"0 to 50": 17, "50 to 100": 43, "100 to 150": 22, "150 to 200": 6, "200 to 250": 5, "250 to 300": 3, "over 300": 5}, "percent_of_heat_by_branch": {"1": 24, "2": 32, "3": 27, "4": 2, "5": 2, "6": 2, "7 to 30": 11}, "modes_that_carry_the_most_heat": [{"branch": 3, "at": "q = (1/11, 1/9, 0)", "equivalent_wavevectors": 2, "frequency_cm-1": 69, "speed_km_per_s": 7.9, "lifetime_ps": 15, "percent_of_heat": 3.2}, {"branch": 3, "at": "q = (0, 0, 1/9)", "equivalent_wavevectors": 2, "frequency_cm-1": 60, "speed_km_per_s": 7.5, "lifetime_ps": 16, "percent_of_heat": 3.0}, {"branch": 3, "at": "q = (1/11, 0, 0)", "equivalent_wavevectors": 2, "frequency_cm-1": 53, "speed_km_per_s": 7.2, "lifetime_ps": 16, "percent_of_heat": 2.5}, {"branch": 3, "at": "q = (0, 1/9, 1/9)", "equivalent_wavevectors": 2, "frequency_cm-1": 69, "speed_km_per_s": 7.5, "lifetime_ps": 12, "percent_of_heat": 2.5}, {"branch": 1, "at": "q = (1/11, 0, −1/9)", "equivalent_wavevectors": 2, "frequency_cm-1": 37, "speed_km_per_s": 4.1, "lifetime_ps": 42, "percent_of_heat": 2.2}, {"branch": 2, "at": "q = (1/11, 1/9, 1/9)", "equivalent_wavevectors": 2, "frequency_cm-1": 40, "speed_km_per_s": 4.3, "lifetime_ps": 27, "percent_of_heat": 1.7}, {"branch": 1, "at": "q = (1/11, 1/9, 1/9)", "equivalent_wavevectors": 2, "frequency_cm-1": 38, "speed_km_per_s": 3.8, "lifetime_ps": 24, "percent_of_heat": 1.2}, {"branch": 2, "at": "q = (0, 1/9, 0)", "equivalent_wavevectors": 2, "frequency_cm-1": 40, "speed_km_per_s": 4.1, "lifetime_ps": 21, "percent_of_heat": 1.1}], "heat_capacity_weighted_anharmonic_linewidth_percent_of_frequency": 2.6, "cubic_forces_at_classical_thermal_displacements_percent_of_harmonic": 20, "four_phonon_percent_of_heat_carrying_phonons_scattering": 8, "tunnelling_percent_of_conductivity": 9}, "ground_state": {"method": "r²SCAN+U", "program": "dft", "energy_above_hull_meV_per_atom": 38, "magnetic_order": "ferrimagnetic", "kind_of_order_is_decided_in_this_method": false}, "notes_on_the_results": {"notes": ["The direction of the lowest principal value lies 27° from the normal to a and c.", "In r²SCAN+U the crystal has no gap, or one of under 0.1 eV. Heat that electrons carry, which is most of a good metal's, is left out, and so is their scattering of phonons. In our test, InAs, InSb and black phosphorus, whose calculated gaps are under 0.1 eV, came within 13% of their measured conductivities. Cu, TiC and θ-TaN came within 15% of the lattice's part in published calculations that have that scattering, but W was 4 times as high. Al was about 2 to 3.5 times as high as published even without it. TiN, HfN, TaC and NbC, which were checked for their high values, were 4 to 9 times as high as published lattice parts.", "The conductivity would be 8% higher without four-phonon scattering, and 1% lower in the relaxation-time approximation.", "Our own correction for the longest sound waves, which phono3py's mesh samples poorly, gives 13% of the conductivity.", "The grains' walls are taken to scatter every phonon. The conductivity in grains includes 0.50 W/(m K) of tunnelling, which was calculated again with the walls' scattering added to the modes' widths.", "Tunnelling isn't calculated again for the mean values without four-phonon scattering and with one isotope of each element, but is held at 0.50 W/(m K).", "By the fitted force constants, the lowest optical mode at Γ is 158 cm⁻¹, with 70% of its kinetic energy on Cu and 18% on Mn (16% on Mn1); and the lowest mode of the waves that double the cell, at q = (0, 0, 1/2), is 94 cm⁻¹, with 36% of its kinetic energy on O, 32% on Mn (24% on Mn2) and 27% on Cr. A mode can be low because its atoms are heavy, so these shares needn't show which atom is held most loosely.", "A separate calculation of its harmonic spectrum, by frozen waves, found no imaginary mode at its own wavevectors.", "The remaining notes are on the crystal's structure and ground state.", "The crystal's relaxation began in space group R3 with 10 atoms in the primitive cell, and didn't keep that symmetry.", "The gap depends on the magnetic order: on the k-points of the final runs in r²SCAN+U, an order with opposed spins at +13.4 meV per Cu or Mn or Cr atom has a gap of about 0.5 eV, where the given order has none.", "The crystal comes out as a metal with its U, which suits insulators: a U favours moments, and an order of charges or orbitals that would open a gap can be missed."]}, "run_times": {"this_property": ["Drawing of randomly displaced supercells: 5 s on 4 vCPUs (AMD EPYC).", "r²SCAN+U single point, 146 runs (spin-polarised): from 43 s (60 atoms, 30 k-points) to 10 min (100 atoms, 48 k-points) on 16 vCPUs, summing to 9.0 h.", "phono3py and FourPhonon, phonon Boltzmann transport with three-phonon scattering and randomly sampled four-phonon processes, after a fit of force constants to given forces (10 atoms, 891 three-phonon q-points): 18 min on 16 vCPUs (AMD EPYC).", "Together these used 148 vCPU-hours."]}}